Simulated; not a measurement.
{"formula": "C20H24N2O14Rb2", "space_group": "P-1", "property": "spin–orbit splittings at the band edges", "method": {"name": "r²SCAN with spin–orbit coupling", "program": "dft", "known_error": "In our tests on 11 semiconductors with no atom heavier than tellurium, r²SCAN's split-off energies were typically 5% under the measured ones (in Carrier and Wei, arXiv:cond-mat/0403409), while its gaps are usually too narrow, and its spin splittings have had only one test against measurement (Sakano et al., arXiv:1205.3005)."}, "notes": ["The bands, and so the gap, were made self-consistent with spin–orbit coupling, with no atom moved.", "The crystal has an inversion, which with time reversal keeps every level twofold, so no band's spins are split.", "Coordinates of k are in the reciprocal axes of the conventional cell.", "The remaining notes are on the crystal's structure and ground state.", "The gap in r²SCAN+rVV10 is typically 20 to 30% too narrow, by our tests."], "structure": {"cell": {"a": 5.821, "b": 6.591, "c": 17.419, "alpha": 96.84, "beta": 92.44, "gamma": 115.51}, "sites": [["Rb", "2i", 0.1212, 0.2128, 0.3991], ["C", "2i", 0.0677, 0.1383, 0.1034], ["C", "2i", 0.0665, 0.0001, 0.9669], ["C", "2i", 0.0694, 0.8665, 0.8271], ["C", "2i", 0.3145, 0.7678, 0.3364], ["C", "2i", 0.3279, 0.2747, 0.1073], ["C", "2i", 0.3309, 0.1408, 0.9724], ["C", "2i", 0.4592, 0.2769, 0.0418], ["C", "2i", 0.4714, 0.1397, 0.9043], ["C", "2i", 0.4754, -0.0037, 0.7689], ["C", "2i", 0.4952, 0.806, 0.2736], ["O", "2i", 0.0409, 0.2355, 0.2369], ["O", "2i", 0.1194, 0.8019, 0.3242], ["O", "2i", 0.1303, 0.3601, 0.8262], ["O", "2i", 0.1934, 0.3073, 0.5641], ["O", "2i", 0.2986, 0.7381, 0.0933], ["O", "2i", 0.3515, 0.7599, 0.5589], ["O", "2i", 0.3606, 0.6938, 0.3957], ["N", "2i", 0.3348, 0.9929, 0.8371], ["H", "2i", -0.0157, 0.3342, 0.8554], ["H", "2i", 0.0528, 0.309, 0.7724], ["H", "2i", 0.0786, 0.279, 0.6059], ["H", "2i", 0.2867, 0.5957, 0.5602], ["H", "2i", 0.351, 0.3005, 0.5843], ["H", "2i", 0.3192, 0.1757, 0.7028], ["H", "2i", 0.3454, 0.7687, 0.5035], ["H", "2i", 0.3379, 0.9888, 0.211], ["H", "2i", 0.3369, 0.616, 0.9544], ["H", "2i", 0.3697, 0.8334, 0.7315], ["H", "2i", 0.4346, 0.3798, 0.1611], ["H", "2i", 0.411, 0.6481, 0.232]], "relaxed_in": "r²SCAN+rVV10", "starting_structure": "a measured one from the Crystallography Open Database"}, "values": {"r²SCAN_gap_without_the_coupling_eV": 1.98, "r²SCAN_gap_with_the_coupling_eV": 1.98, "valence_top_at": "Γ", "conduction_bottom_at": "near k = (0.5, 0, −0.33)", "valence_spin_splitting_meV": 0, "valence_spin_splitting_coefficient_α_eV_Å": 0, "conduction_spin_splitting_meV": 0, "conduction_spin_splitting_coefficient_α_eV_Å": 0}, "ground_state": {"method": "r²SCAN+rVV10", "program": "dft", "energy_above_hull_meV_per_atom": 116, "magnetic_order": "none"}, "notes_on_the_results": {"notes": ["Without the coupling, neither edge is a threefold level that lies clear of the other bands, so no split-off energy is given."]}, "run_times": {"this_property": ["r²SCAN single point, 2 runs (62 atoms): 9 s (16 k-points) and 20 s (70 k-points) on 16 vCPUs (AMD EPYC).", "r²SCAN single point with band energies, 3 runs (62 atoms, 16 k-points): from 13 s (bands at 29 k-points) to 29 s (bands at 75 k-points) on 16 vCPUs (AMD EPYC), summing to 56 s.", "r²SCAN+SOC single point with band energies (62 atoms, 16 k-points, with a search for the band edges over many further k-points): 43 s on 16 vCPUs (AMD EPYC).", "Together these used 34 vCPU-minutes."]}}